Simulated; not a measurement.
{"formula": "RbTiO(PO4)", "space_group": "Pna2_1", "property": "effective masses", "method": {"name": "r²SCAN without spin–orbit coupling or phonons, as the bare bands' conductivity masses, averaged over each edge's carriers at 300 K", "program": "The DFT code and BoltzTraP2 26.3.1"}, "notes": ["A carrier's mass is the harmonic mean over directions.", "The distance to the next band is the least at one k-point, among the states within 0.1 eV of the edge.", "Coordinates of k are in the reciprocal axes of the conventional cell.", "The remaining notes are on the crystal's structure and ground state.", "In a wide-gap oxide of Ti, V, Nb, Ta, Mo or W, the gap in r²SCAN is typically 0 to 15% below the measured edge of absorption, by our tests."], "caution": "Some of these results are doubtful; see the notes after them.", "values": {"electron_mass_mₑ": 6.6, "electron_masses_by_direction_mₑ": {"along c": 3.6, "along b": 7.8, "along a": 22}, "electron_density_of_states_mass_mₑ": 11, "effective_density_of_conduction_states_at_300_K_per_cm3": 9.5e+20, "conduction_bottom_at": "zone-boundary point k = (0, 0.5, 0.5)", "distance_to_the_next_conduction_band_eV": 0.0, "hole_mass_mₑ": 8.8, "hole_masses_by_direction_mₑ": {"along c": 5.5, "along a": 11, "along b": 14}, "hole_density_of_states_mass_mₑ": 9.2, "effective_density_of_valence_states_at_300_K_per_cm3": 7e+20, "valence_top_at": "zone-boundary point k = (0, 0.5, 0.5)", "distance_to_the_next_valence_band_eV": 0.0}, "structure": {"cell": {"a": 12.981, "b": 6.525, "c": 10.551}, "sites": [["Rb", "4a", 0.1064, 0.1912, 0], ["Rb", "4a", 0.1165, 0.7828, 0.2487], ["Ti", "4a", 0.1287, 0.4986, 0.5675], ["Ti", "4a", 0.2466, 0.7622, 0.817], ["P", "4a", 0.0004, 0.3351, 0.3123], ["P", "4a", 0.1799, 0.0029, 0.5602], ["O", "4a", 0.0138, 0.4804, 0.4244], ["O", "4a", 0.0139, 0.5388, 0.6894], ["O", "4a", 0.095, 0.8035, 0.8337], ["O", "4a", 0.0978, 0.203, 0.292], ["O", "4a", 0.1133, 0.1922, 0.5887], ["O", "4a", 0.1141, 0.8136, 0.5301], ["O", "4a", 0.2208, 0.4589, 0.4306], ["O", "4a", 0.2227, 0.5511, 0.6837], ["O", "4a", 0.249, 0.4596, 0.1742], ["O", "4a", 0.2488, 0.5438, 0.9449]], "relaxed_in": "r²SCAN", "starting_structure": "a measured one from the Crystallography Open Database"}, "ground_state": {"method": "r²SCAN", "program": "dft", "energy_above_hull_meV_per_atom": 0, "magnetic_order": "none"}, "notes_on_the_results": {"notes": ["Two bands meet at the conduction bottom, to within 5 meV.", "Two bands meet at the valence top, to within 5 meV."], "on_the_method": {"known_error": "We have no test on bands as narrow as its electrons' and holes', whose masses depend strongly on the functional, and whose real carriers often hop as small polarons."}}, "run_times": {"this_property": ["r²SCAN single point with band energies, 7 runs (64 atoms, 12 k-points): from 20 s (bands at 1 k-point) to 15 min (bands at 320 k-points) on 16 vCPUs, summing to 34 min.", "BoltzTraP2, band interpolation and Boltzmann transport (64 atoms, 28 bands, 389 irreducible k-points): 9 s on 4 vCPUs (AMD EPYC).", "Together these used 9.2 vCPU-hours."]}}